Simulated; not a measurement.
{"formula": "SrMn2CrF8", "space_group": "Cmmm", "property": "magnetic ground state among collinear orders", "method": {"name": "r²SCAN+U (U = 1.7 eV on Mn and 1 eV on Cr)", "program": "dft", "known_error": "On oxides and halides with a U in our tests, it told rightly whether a magnet has a net moment or is an antiferromagnet in 158 of 184, missed measured ordered moments by 0.3 μB on average, and gave an order to 10 of 11 that really have none. Its competing phases and elements may have used one too. Put on one zero, their energies agreed within 0.13 meV per atom in nine of ten, but about one magnetic run in fifty ended in another state."}, "notes": ["The moments are spins alone, and a site's is that within a sphere whose radius is about 0.4 of its atom's shortest bond.", "A label such as F2 counts that element's sites, in the structure's order.", "In our tests on five chlorides and bromides, the gap in r²SCAN with a U was up to 1.5 eV too narrow. We have tested no fluoride, whose gap may be several eV too narrow."], "caution": "Some of these results are doubtful; see the notes after them.", "structure": {"cell": {"a": 7.025, "b": 7.389, "c": 6.79}, "sites": [["Sr", "2a", 0, 0, 0], ["Mn", "4l", 0, 0.5, 0.2631], ["Cr", "2d", 0, 0, 0.5], ["F", "4i", 0, 0.327, 0], ["F", "4j", 0, 0.3159, 0.5], ["F", "8o", 0.1983, 0, 0.2843]], "relaxed_in": "r²SCAN+U (U = 1.7 eV on Mn and 1 eV on Cr)", "starting_structure": "a calculated one from the Alexandria database"}, "values": {"magnetic_order": "antiferromagnetic", "kind_of_order_is_decided_in_this_method": true, "net_moment_μB_per_formula_unit": 0.0, "site_moments_μB": {"Mn": [4.26, -4.26], "Cr": [3.17, -3.17], "F2": [0.04, -0.04]}, "list_of_orders": [{"order": "the ground state's order (spins opposed in none of the Mn–Mn pairs at 3.22 Å, all at 3.57 Å, all of the Cr–Mn pairs at 3.86 Å and all at 4.03 Å)", "energy_meV_per_magnetic_atom": -6.5}, {"order": "spins opposed in none of the Mn–Mn pairs at 3.22 Å, all at 3.57 Å, none of the Cr–Mn pairs at 3.86 Å and all at 4.03 Å", "energy_meV_per_magnetic_atom": -6.5}, {"order": "spins opposed in none of the Mn–Mn pairs at 3.22 Å, none at 3.57 Å, none of the Cr–Mn pairs at 3.86 Å and all at 4.03 Å", "energy_meV_per_magnetic_atom": -5.5}, {"order": "Cr opposed to Mn (spins opposed in none of the Mn–Mn pairs at 3.22 Å, none at 3.57 Å, all of the Cr–Mn pairs at 3.86 Å and all at 4.03 Å)", "energy_meV_per_magnetic_atom": -5.5}, {"order": "spins opposed in all of the Mn–Mn pairs at 3.22 Å, all at 3.57 Å, half of the Cr–Mn pairs at 3.86 Å and half at 4.03 Å", "energy_meV_per_magnetic_atom": -2.5}, {"order": "parallel spins", "energy_meV_per_magnetic_atom": 0}]}, "ground_state": {"method": "r²SCAN+U", "program": "dft", "energy_above_hull_meV_per_atom": 78}, "notes_on_the_results": {"notes": ["By their coarse meshes of k-points, the list's energies can be several meV off.", "Spins are parallel out to 3.22 Å, and opposed in all of the Mn–Mn pairs at 3.57 Å and in all of the Cr–Mn pairs at 3.86 Å. The spins form alternating (001) layers, 1.6 to 3.6 Å apart.", "This is the lowest state found from 13 collinear starts. The list's distances and energies, per Mn or Cr atom, are from rougher runs with fewer k-points, on the structure relaxed from parallel spins. With the full k-points, and relaxed only where that promised a gain, this state lies 6.5 meV per Mn or Cr atom below parallel spins. Relaxing this order promised next to no gain, so its structure is the one to which the parallel start relaxed. The list leaves out further states, from −4.0 up.", "The electrons with a U may settle in several states, and this is the lowest that a search found in this cell."]}}